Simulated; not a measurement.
{"formula": "Sc2Pt2Al3Ge", "space_group": "Cm", "property": "electric field gradients and quadrupole couplings", "method": {"name": "r²SCAN", "program": "dft", "known_error": "These runs use's own PAW data, which differ from the ground state's."}, "notes": ["The gradients are for atoms at rest. Vzz is the tensor's principal value of largest size. A coupling is the size of eQVzz/h, for the isotope's tabulated quadrupole moment Q (Stone, IAEA, INDC(NDS)-0833, 2021). A site's number counts its element's sites in the structure's order.", "Spin–orbit coupling is left out, which can move the gradients at and beside Pt. In our tests it moved some heavy elements' by next to nothing, and Bi's in Bi₂Se₃ by over half."], "caution": "Some of these results are doubtful; see the notes after them.", "structure": {"cell": {"a": 9.781, "b": 4.183, "c": 6.676, "beta": 90.56}, "sites": [["Sc", "2a", 0, 0, 0], ["Sc", "2a", 0.1516, 0, 0.5039], ["Pt", "2a", 0.2806, 0, 0.9959], ["Pt", "2a", 0.8662, 0, 0.5053], ["Al", "2a", 0.4357, 0, 0.303], ["Al", "2a", 0.7108, 0, 0.8032], ["Al", "2a", 0.7149, 0, 0.2023], ["Ge", "2a", 0.452, 0, 0.7074]], "relaxed_in": "r²SCAN", "starting_structure": "a calculated one from the Open Quantum Materials Database"}, "values": {"sites": {"Sc1": {"Vzz_1e21_V_per_m2": -3.98, "asymmetry": 0.66, "isotope": "45Sc", "quadrupole_coupling_size_MHz": 21.2, "highest_NQR_line_MHz": 4.33}, "Sc2": {"Vzz_1e21_V_per_m2": 3.09, "asymmetry": 0.8, "isotope": "45Sc", "quadrupole_coupling_size_MHz": 16.4, "highest_NQR_line_MHz": 3.28}, "Pt1": {"Vzz_1e21_V_per_m2": 15.2, "asymmetry": 0.43, "Vzz_axis": "at 55° to its shortest bond (to Al)"}, "Pt2": {"Vzz_1e21_V_per_m2": 12.1, "asymmetry": 0.91, "Vzz_axis": "at 31° to its shortest bond (to Al)"}, "Al1": {"Vzz_1e21_V_per_m2": 0.93, "asymmetry": 0.53, "isotope": "27Al", "quadrupole_coupling_size_MHz": 3.28, "highest_NQR_line_MHz": 0.938}, "Al2": {"Vzz_1e21_V_per_m2": 2.4, "asymmetry": 0.03, "isotope": "27Al", "quadrupole_coupling_size_MHz": 8.51, "highest_NQR_line_MHz": 2.55}, "Al3": {"Vzz_1e21_V_per_m2": 1.28, "asymmetry": 0.68, "isotope": "27Al", "quadrupole_coupling_size_MHz": 4.54, "highest_NQR_line_MHz": 1.26}, "Ge": {"Vzz_1e21_V_per_m2": -2.75, "asymmetry": 0.92, "isotope": "73Ge", "quadrupole_coupling_size_MHz": 13.0, "highest_NQR_line_MHz": 2.01}}}, "ground_state": {"method": "r²SCAN", "program": "dft", "energy_above_hull_meV_per_atom": 59, "magnetic_order": "none"}, "notes_on_the_results": {"notes": ["By Löwdin's projections in the DFT code, Pt1's d orbitals hold 8.99 electrons, and dxy + dx²−y² − (dxz + dyz)/2 − dz² is +0.04, with z along the axis of Vzz; Pt2's d orbitals hold 9.00 electrons, and dxy + dx²−y² − (dxz + dyz)/2 − dz² is +0.03, with z along the axis of Vzz. These counts move charge from anions to cations, so they compare only between sites with like neighbours, and to about 0.03 electron. A positive imbalance makes Vzz more positive, but uneven p orbitals, which aren't counted, often outweigh it.", "The gradient at Pt1 and Pt2 is what is left of large parts that cancel.", "At Sc1, Sc2, Al1, Al2, Al3 and Ge, a coarser mesh of k-points may change the gradient by up to a quarter, or by 0.04 × 10²¹ V/m² where it is small.", "We haven't compared a gradient at Pt1 and Pt2 with measurement, so the known error doesn't cover it.", "Where the asymmetry is near 1, Vzz's sign and axis say little."]}, "run_times": {"this_property": ["r²SCAN single point with electric field gradients (8 atoms, 2,916 k-points): 1.7 min on 16 vCPUs (Intel Xeon).", "r²SCAN single point with electric field gradients on a coarser k-mesh as a check (8 atoms, 1,350 k-points): 56 s on 4 vCPUs (Intel Xeon).", "r²SCAN single point (8 atoms, 750 k-points): 20 s on 16 vCPUs (AMD EPYC).", "Together these used 36 vCPU-minutes."]}}